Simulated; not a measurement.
{"formula": "CoRhSe4", "space_group": "P2/m", "property": "optical response and colour of a metal", "method": {"name": "r²SCAN+rVV10", "program": "dft", "known_error": "In our tests on 21 metals, its reflectance near 633 nm missed the measured one by 4 percentage points in the median, but by 19 to 28 in copper, TiN and AuAl₂, and in an earlier test by 38 in VN."}, "notes": ["The spectrum is that of independent particles, without local fields or spin–orbit coupling. The free electrons' damping isn't calculated, but taken as 0.1 eV. The transitions between bands are smeared by 0.1 eV, and their lifetimes, which would smooth peaks and dips, are left out.", "A reflectance is a flat surface's at normal incidence, and the colour is that of its mirror reflection in daylight. They and ε are means over polarisations. The film is free-standing and has that mean ε, and the sunlight is AM1.5G. The sphere is far smaller than the wavelength, and a value for a range is a mean over photon energy. The dip is the lowest clear local minimum from 390 to 750 nm, and its place is only rough.", "Local fields would change ε most for light polarised perpendicular to its layers.", "The lowest plasmon is taken as the first energy at which ε₁ rises through zero with an ε₂ under 2, or under 5 if that zero is sharp. The strongest peak of energy loss can lie far higher. Over 8 eV ε₁ often grazes zero, so the plasmon can be many eV wide, and another zero could have counted. Its energy hasn't been tested against measurement."], "values": {"unscreened_plasma_energy_of_free_electrons_eV": 4.16, "least_unscreened_plasma_energy_over_polarisations_eV": 3.26, "polarisation_of_plasmon_and_onset": "in the direction in which the crystal conducts best", "lowest_plasmon_eV": 21.51, "interband_onset_eV": null, "reflectance_percent": {"450 nm": 50, "550 nm": 49, "633 nm": 47, "650 nm": 46}, "permittivity_at_633_nm": {"ε1": 3.7, "ε2": 16}, "dip_in_reflectance": {"wavelength_nm": 660, "reflectance_percent": 46}, "interband_ε2": {"0.5 eV": 44, "0.75 eV": 28, "1 eV": 28, "1.25 eV": 19, "1.5 eV": 16, "2 eV": 16, "3 eV": 13, "5 eV": 6.3}, "colour_CIELAB": {"L*": 75, "a*": -1, "b*": -1, "C*": 2}, "sunlight_absorbed_by_an_opaque_piece_percent": 45, "daylight_through_a_10_nm_film_percent": 26, "width_of_hyperbolic_range_eV": 0.0, "absorption_of_a_small_sphere_in_water_um2_per_um3": {"400 to 700 nm": 16, "700 to 1350 nm": 7.1}, "mean_interband_ε2_from_800_to_2500_nm": 25}, "structure": {"cell": {"a": 5.082, "b": 3.536, "c": 6.183, "beta": 90.04}, "sites": [["Co", "1a", 0, 0, 0], ["Rh", "1f", 0, 0.5, 0.5], ["Se", "2m", 0.2577, 0, 0.3194], ["Se", "2n", 0.2454, 0.5, 0.844]], "relaxed_in": "r²SCAN+rVV10", "starting_structure": "a calculated one from the Alexandria database"}, "ground_state": {"method": "r²SCAN+rVV10", "program": "dft", "energy_above_hull_meV_per_atom": 74, "magnetic_order": "none"}, "notes_on_the_results": {"notes": ["The free electrons' plasma energy is 4.16 eV (4.6 along b, 4.5 at 4° from c and 3.3 nearly perpendicular to the bc plane). The plasmon is given for light polarised in the direction in which the crystal conducts best. That polarisation's ε₁ first rises through zero at 1.72 eV, but with an ε₂ of 14 that is too damped to count as a plasmon. The lowest zero that is sharp, or has little loss, is the plasmon at 21.51 eV.", "For light polarised in the direction in which the crystal conducts best, the ε₂ of the transitions between bands is already over 1 at 0.3 eV, the lowest energy that is looked at, so no onset is given. A clear window, in which it stays under 1 just above the plasmon, is looked for only where the plasmon lies under 5 eV.", "At 633 nm, depending on the polarisation, the reflectance runs from 42 to 50%, a contrast of 7 points by the unrounded values.", "The absorption of a small sphere of it in water has no strong, clear peak between 0.5 and 5 eV, but rises to 84 μm² per μm³ by 5 eV. The sphere's plasmon needs ε₁ near −3.5 and a small ε₂.", "From 2.30 eV to 4.65 eV, ε₁ is negative for one polarisation and positive for another, and that is the widest of several such stretches. But to count as hyperbolic it has to be larger in size than ε₂ in both, and no such range is 0.05 eV wide. Within that stretch it comes nearest at 4.14 eV, where ε is −4.2 + 7.6i along c and 4.8 + 8.6i along a.", "The remaining notes are on the crystal's structure and ground state.", "Another structure of this formula, one built by analogy with a form of CoRhS₄, in space group P2_1/c, lies 74 meV per atom below the crystal."]}, "run_times": {"this_property": ["r²SCAN+rVV10 single point with independent-particle optics (6 atoms, 540 k-points, 270-point k-mesh for the optics, 93 bands, k·p interpolation between the k-points): 62 s on 4 vCPUs (AMD EPYC)."]}}